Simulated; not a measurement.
{"formula": "CsTlO", "space_group": "C2/m", "property": "band gap", "method": {"name": "HSE06, without phonons or spin–orbit coupling, but for the values that name the coupling", "program": "dft", "known_error": "In our tests on 150 semiconductors to which it gave 1 to 4 eV, HSE06 missed the measured gap by 0.3 eV on average, and was up to about 1 eV too narrow in ionic ones."}, "notes": ["HSE06's band edges were sought on its k-mesh, at points where the ground state's bands lie at or near their edges, and where its own levels pointed to a narrower gap. So a place that symmetry doesn't fix is usually taken from those bands, and is only rough.", "The change that spin–orbit coupling makes to the gap is from HSE06 made self-consistent with it.", "Coordinates of k are in the reciprocal axes of the conventional cell."], "structure": {"cell": {"a": 14.025, "b": 3.738, "c": 6.542, "beta": 106.33}, "sites": [["Cs", "4i", 0.1202, 0, 0.3426], ["Tl", "4i", 0.352, 0, 0.1415], ["O", "4i", 0.2477, 0, 0.7955]], "relaxed_in": "r²SCAN+rVV10", "starting_structure": "a calculated one from the Materials Project"}, "values": {"band_gap_eV": 2.2, "gap_type": "indirect", "valence_top_at": "near k = (0.09, 0.34, −0.32)", "conduction_bottom_at": "near k = (0.67, 0, −0.56)", "least_direct_gap_eV": 2.63, "least_direct_gap_at": "near k = (0.73, 0, −0.57)", "band_gap_with_spin_orbit_eV": 2.19, "least_direct_gap_with_spin_orbit_eV": 2.62}, "ground_state": {"method": "r²SCAN+rVV10", "program": "dft", "energy_above_hull_meV_per_atom": 0, "band_gap_eV": 1.77, "band_gap_with_spin_orbit_eV": 1.75, "magnetic_order": "none"}, "run_times": {"this_property": ["HSE06 single point with band energies, 2 runs (6 atoms): 8 s (30 k-points, bands at 3 k-points) and 18 s (72 k-points, bands at 8 k-points) on 16 vCPUs.", "HSE06+SOC single point with band energies (6 atoms, 30 k-points, bands at 3 k-points): 27 s on 16 vCPUs (AMD EPYC).", "Together these used 14 vCPU-minutes."]}}